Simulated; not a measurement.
{"formula": "MnPd6Au2", "space_group": "P-1", "property": "Mössbauer parameters", "of": {"nucleus": "197Au"}, "method": {"name": "r²SCAN", "program": "dft", "known_error": "Those of linear gold(I) were 11 to 38% too small, and those of square-planar gold(III) up to 1.9 mm/s off, most of all where the measured one is near zero. These runs use the DFT code's usual PAW data, as the ground state did."}, "notes": ["The hyperfine field rests on the calculated magnetic order, leaves out its orbital and dipolar parts, which can be as large, and isn't given as a value. It has hardly been tested at this nucleus, and may be several times off.", "Spin–orbit coupling is left out, which can move the gradients at and beside Au. In our tests it moved some heavy elements' by next to nothing, and Bi's in Bi₂Se₃ by over half.", "The gradients are those of the magnetic state, whose order, uneven filling of the orbitals or slight distortion can give a site a gradient or an asymmetry that the structure's symmetry forbids.", "The remaining notes are on the crystal's structure and ground state.", "r²SCAN can give a metal moments that are too large, or that the real one lacks, and can choose the wrong order."], "caution": "The crystal's structure or ground state is in some doubt; see the notes after the results.", "values": {"sites": {"Au": {"isomer_shift_mm_per_s": null, "quadrupole_splitting_mm_per_s": 0.53, "Vzz_1e21_V_per_m2": 4.92, "asymmetry": 0.38, "Vzz_axis": "towards a neighbouring Mn", "contact_hyperfine_field_T": null}}}, "structure": {"cell": {"a": 4.835, "b": 4.842, "c": 7.082, "alpha": 76.57, "beta": 83, "gamma": 59.98}, "sites": [["Mn", "1a", 0, 0, 0], ["Pd", "2i", -0.0001, 0.7812, 0.6714], ["Pd", "2i", 0.3326, 0.3327, 0.9997], ["Pd", "2i", 0.3337, 0.111, 0.6728], ["Au", "2i", 0.3308, 0.5536, 0.3295]], "relaxed_in": "r²SCAN", "starting_structure": "a calculated one from the Alexandria database"}, "ground_state": {"method": "r²SCAN", "program": "dft", "energy_above_hull_meV_per_atom": 18, "magnetic_order": "antiferromagnetic"}, "notes_on_the_results": {"notes": ["The parameters are for atoms at rest. Velocities are for the γ ray of 77.3 keV. The splitting has the sign of eQVzz, for the ground level's tabulated quadrupole moment Q of +547 mb (Stone, IAEA, INDC(NDS)-0833, 2021).", "At Au the isomer shift comes out as +1.30 mm/s.", "At Au, a coarser mesh of k-points changes the quadrupole splitting by 0.03 mm/s.", "At Au the calculation gives a contact hyperfine field of size 23.2 T.", "By Löwdin's projections in the DFT code, Au's d orbitals hold 9.71 electrons, and dxy + dx²−y² − (dxz + dyz)/2 − dz² is 0.00, with z along the axis of Vzz. These counts move charge from anions to cations, so they compare only between sites with like neighbours, and to about 0.03 electron. A positive imbalance makes Vzz more positive, but uneven p orbitals, which aren't counted, often outweigh it.", "The isomer shift is against a source in Pt, from the density at the nucleus by a straight line that is fitted to the measured shifts of 12 sites. It misses those by nearly a fifth of their range, so the shift isn't given as a value.", "The remaining notes are on the crystal's structure and ground state.", "Another structure of this formula, one from OQMD in space group C2/m, lies 15 meV per atom below the crystal."]}, "run_times": {"this_property": ["r²SCAN single point with electric field gradients (18 atoms, 704 k-points, spin-polarised): 3.8 min on 60 vCPUs (Intel Xeon).", "r²SCAN single point with electric field gradients on a coarser k-mesh as a check (18 atoms, 300 k-points, spin-polarised): 4.3 min on 16 vCPUs (Intel Xeon).", "r²SCAN single point (18 atoms, 300 k-points, spin-polarised): 98 s on 16 vCPUs (AMD EPYC).", "Together these used 5.4 vCPU-hours."]}}